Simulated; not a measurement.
{"formula": "LiTl2MnF6", "space_group": "I4/mmm", "property": "magnetic ground state among collinear orders", "method": {"name": "r²SCAN+U (U = 1.7 eV on Mn)", "program": "dft", "known_error": "On oxides and halides with a U in our tests, it told rightly whether a magnet has a net moment or is an antiferromagnet in 158 of 184, missed measured ordered moments by 0.3 μB on average, and gave an order to 10 of 11 that really have none. Its competing phases and elements may have used any of our builds. Put on one zero, their energies agreed within 0.13 meV per atom in nine of ten, but about one magnetic run in fifty ended in another state."}, "notes": ["The moments are spins alone, and a site's is that within a sphere whose radius is about 0.4 of its atom's shortest bond.", "A label such as F1 counts that element's sites, in the structure's order.", "The values with spin–orbit coupling rest on a further run, with no atom moved and the spins started along c. All the others leave it out.", "In our tests on five chlorides and bromides, the gap in r²SCAN with a U was up to 1.5 eV too narrow. We have tested no fluoride, whose gap may be several eV too narrow."], "caution": "Some of these results are doubtful; see the notes after them.", "structure": {"cell": {"a": 5.847, "c": 8.262}, "sites": [["Li", "2a", 0, 0, 0], ["Tl", "4d", 0, 0.5, 0.25], ["Mn", "2b", 0, 0, 0.5], ["F", "4e", 0, 0, 0.2396], ["F", "8h", 0.2734, 0.2734, 0]], "relaxed_in": "r²SCAN+U (U = 1.7 eV on Mn)", "starting_structure": "a calculated one from the Open Quantum Materials Database"}, "values": {"magnetic_order": "ferromagnetic", "kind_of_order_is_decided_in_this_method": false, "net_moment_μB_per_formula_unit": 4.0, "magnetisation_T": 0.33, "site_moments_μB": {"Mn": 3.31, "F1": 0.05}, "with_spin_orbit": {"sizes_of_spin_moments_μB": {"Mn": 3.31}, "net_spin_moment_μB_per_formula_unit": 4.0}, "without_it_on_the_same_k_points": {"sizes_of_spin_moments_μB": {"Mn": 3.31}, "net_spin_moment_μB_per_formula_unit": 4.0}, "list_of_orders": [{"order": "parallel spins", "energy_meV_per_magnetic_atom": 0}, {"order": "spins opposed in 2/3 of the Mn–Mn pairs at 5.85 Å", "energy_meV_per_magnetic_atom": 0.2}, {"order": "spins opposed in half of the Mn–Mn pairs at 5.85 Å", "energy_meV_per_magnetic_atom": 0.3}]}, "ground_state": {"method": "r²SCAN+U", "program": "dft", "energy_above_hull_meV_per_atom": 10}, "notes_on_the_results": {"notes": ["By their coarse meshes of k-points, the list's energies can be several meV off.", "The lowest orders that were compared lie within 1 meV per magnetic atom of each other, so in this method the crystal would order only below about 10 K, if at all, unless other pairs of spins couple more strongly.", "The magnetic order is undecided, since the lowest states are too close to rank with confidence. One of them has opposed spins and no net moment, and the values are for another.", "This is the lowest state found from four collinear starts. The list's distances and energies, per Mn, are from rougher runs with fewer k-points, on the structure relaxed from parallel spins. With the full k-points, and relaxed only where that promised a gain, the best other state lies 0.2 meV per Mn higher. The gap depends on the order: in r²SCAN+U and on the same k-points, another state, with opposed spins and no net moment, has a gap that is 0.20 eV wider.", "The electrons with a U may settle in several states, and this is the lowest that a search found in this cell."]}}